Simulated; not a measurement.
{"material": "amorphous SiO₂/largely crystalline HfO₂ with an oxide layer of 75% Pb and 25% Sc", "family": "dipole layers between amorphous silica and largely crystalline hafnia", "design": {"dopant": "Sc", "codopant": "Pb", "share": 75}, "added_cations_1e14_per_cm2": {"Pb": 5.44, "Sc": 1.81}, "method": "Learned potentials made this structure. NEP89 quenched the two films, and PET-MAD relaxed them, and then, with every mass set to 25 u, melted the middle of the stack at 5000 K, held it at 3200 K for 4.5 ps, cooled it to 1400 K in 9 ps and then to 100 K, and relaxed it. r²SCAN at 500 eV (PAW, Γ point, dipole correction) then relaxed it for up to 12 steps, towards 0.12 eV/Å. Atoms tagged 0 stayed where the potentials put them, and those tagged 2 moved as one body. The undoped stacks' and crystalline oxides' values were calculated beforehand in the DFT code, with the same PAW files. A threshold shift is the vacuum step of a blank, which is the same stack with a layer of HfO₂, less this stack's.", "check_against_measurements": "This method missed its check: for six elements, differences between mean shifts were 0.32 V off, where 0.25 was allowed and predicting no change gives 0.44. That supports a large change's direction, and not its size. The other quantities are unchecked. No measured shift was compared for Pb. Measured with Sc alone, in other stacks: −0.05 V for a whole film of its oxide, with fixed charge taken out (Adachi et al., ECS Transactions 11(4), 157, 2007).", "limits": "There is no silicon channel, gate metal or fixed charge, and the layer was put at the interface by hand. The potentials have no explicit long-range electrostatics. PET-MAD's energies favour large dipoles more than r²SCAN's do, so it probably exaggerates differences between layers. The slab's free faces can set its gap. The melt's height is fixed by an assumed volume for each oxide, which the added thickness mostly repeats.", "note": "This is one small glass. Its step scatters from glass to glass by 0.6 to 1.2 V, depending on the layer, so only the mean of many is a prediction. A state's shares are as the DFT code divides it among the atoms, and another division would give other shares.", "zero_of_the_shifts": "The blank only adds HfO₂ to HfO₂, which should shift nothing, yet its vacuum step lies 0.26 ± 0.05 V from that of the stack with no layer, for an unknown cause. So the zero of these shifts is unsure by about that much, and those from the blank were mostly more negative than the measured ones.", "threshold_shift_of_all_cells_V": {"mean": -0.781, "standard_error": 0.069, "cells": 127, "mean_from_the_stack_with_no_layer": -0.507}, "r2SCAN": {"vacuum_step_hafnia_less_silica_eV": -0.615, "slab_gap_eV": 3.901, "highest_filled_state_shares": {"Si": 0.0, "O": 0.73, "Hf": 0.03, "Pb": 0.23, "Sc": 0.0}, "lowest_empty_state_shares": {"Si": 0.02, "O": 0.42, "Hf": 0.05, "Pb": 0.51, "Sc": 0.0}, "threshold_shift_V": -1.36, "largest_force_left_eV_per_angstrom": 0.083, "dopants": {"Pb": {"effective_coordination_number": 3.52, "oxygen_bond_angstrom": 2.353, "share_of_its_oxygens_on_Si": 0.12, "share_of_its_oxygens_on_Hf": 0.94}, "Sc": {"effective_coordination_number": 3.62, "oxygen_bond_angstrom": 1.992, "share_of_its_oxygens_on_Si": 0.38, "share_of_its_oxygens_on_Hf": 0.62}}, "Si_O_Si_bridges": 43, "oxygens_on_one_Si": 9, "O_O_bonds": 0}, "structure_from_the_learned_potentials": {"cell_angstrom": [10.5, 10.5, 30.0], "elements": "Si Si O O O Si O Si Si O O Si O O Si O O O O O O Si O O Si Si Si Si O O O Si O O O O Si O Si O O O O O Si O O O Si O O Si O Si O O Si O O O Si O Si O O O O O Si O Si O O O O Hf O Hf O Hf O O Hf O Hf Hf O O Hf O O O Hf O Hf O Hf O O O Hf O Hf O Hf Hf O Hf O O O O O O O O O O O O Hf O O O O Hf Hf O O Hf O O O Hf Hf Hf O Hf O O Hf O O O O Pb Pb O O Sc Pb O Pb O Sc O Pb O O O Pb", "tags": "01101100010001111011011010111101100111011111110010010011101000001100010021211111222212222112121221111122111221211121212122121212122221222111221111111111111111111", "positions_angstrom": [[5.265, 9.789, 6.522], [7.557, 5.753, 9.592], [9.566, 8.102, 12.704], [4.364, 3.748, 6.927], [8.608, 5.173, 10.699], [1.482, 5.569, 12.754], [2.082, 4.79, 7.578], [4.171, 7.804, 8.536], [0.012, 1.104, 7.249], [1.063, 0.988, 11.948], [4.382, 6.175, 8.255], [0.307, 8.926, 6.258], [2.952, 1.602, 7.732], [7.736, 10.108, 13.91], [9.84, 8.884, 11.372], [6.924, 2.35, 13.885], [6.661, 2.935, 11.202], [5.263, 8.869, 7.9], [9.716, 2.698, 10.998], [6.851, 8.801, 11.557], [6.665, 4.502, 9.048], [5.631, 7.791, 11.138], [1.795, 2.923, 9.48], [0.81, 10.486, 6.361], [7.361, 10.077, 12.377], [8.231, 9.89, 6.494], [3.261, 8.009, 12.944], [6.108, 5.463, 14.955], [2.173, 6.986, 12.302], [9.915, 7.914, 15.897], [0.596, 0.721, 8.747], [6.098, 2.164, 12.533], [7.33, 8.086, 18.007], [3.448, 6.298, 5.886], [4.139, 8.991, 5.596], [5.868, 4.33, 16.112], [1.972, 10.262, 11.381], [9.027, 10.487, 11.609], [2.056, 1.378, 9.065], [2.978, 9.556, 12.411], [9.188, 8.215, 10.085], [7.674, 5.844, 14.693], [6.487, 6.636, 10.428], [4.562, 2.629, 12.801], [9.96, 4.293, 10.618], [2.769, 4.561, 12.955], [1.498, 8.148, 5.466], [10.365, 4.466, 9.054], [10.021, 1.454, 11.982], [6.758, 9.815, 5.836], [2.825, 8.132, 7.677], [5.749, 3.536, 9.991], [8.307, 6.558, 8.347], [2.994, 7.885, 6.07], [4.386, 8.119, 10.105], [2.785, 0.416, 10.138], [4.301, 4.229, 12.546], [8.932, 0.849, 6.886], [0.594, 4.939, 11.549], [9.318, 9.075, 5.568], [3.603, 5.219, 7.147], [0.397, 2.699, 7.139], [4.455, 2.186, 7.534], [5.073, 0.924, 6.697], [4.601, 4.357, 10.9], [0.545, 5.753, 14.046], [5.297, 2.321, 8.933], [10.45, 8.149, 7.676], [1.056, 3.74, 8.247], [4.778, 7.578, 12.498], [9.045, 8.014, 8.505], [8.076, 9.159, 7.928], [2.09, 5.648, 24.474], [5.451, 6.761, 15.787], [9.085, 5.648, 24.47], [0.195, 9.378, 16.974], [9.082, 9.593, 20.95], [3.886, 8.724, 19.914], [3.883, 0.062, 19.196], [7.452, 5.491, 20.402], [9.078, 2.839, 24.53], [2.084, 0.398, 24.48], [0.336, 1.69, 24.108], [0.34, 0.436, 22.524], [0.502, 6.996, 20.271], [9.092, 9.527, 23.01], [9.09, 0.399, 24.482], [0.335, 3.162, 22.722], [3.837, 6.938, 24.106], [6.057, 6.96, 19.984], [10.41, 0.413, 18.295], [5.587, 8.088, 24.533], [4.995, 3.267, 17.634], [5.583, 0.397, 24.466], [8.378, 1.416, 14.833], [7.345, 0.431, 22.524], [2.088, 4.275, 23.002], [7.407, 5.19, 18.401], [2.678, 6.913, 20.166], [3.535, 2.37, 16.708], [7.467, 8.637, 20.018], [5.645, 9.34, 20.864], [9.082, 4.273, 23.004], [7.323, 5.684, 22.524], [0.24, 0.004, 20.219], [3.798, 5.044, 20.271], [4.045, 3.02, 19.524], [5.58, 4.278, 23.006], [2.09, 2.84, 24.531], [8.79, 7.044, 20.43], [2.087, 8.09, 24.532], [6.693, 2.218, 18.031], [2.046, 4.253, 20.898], [9.023, 4.272, 20.92], [7.342, 8.408, 22.721], [2.103, 8.862, 16.945], [5.582, 5.646, 24.484], [7.5, 10.456, 19.01], [3.825, 0.429, 22.519], [8.562, 0.173, 16.487], [5.588, 9.519, 23.003], [5.58, 2.838, 24.531], [2.059, 9.588, 20.863], [3.838, 8.404, 22.713], [9.208, 1.806, 20.082], [3.832, 1.688, 24.1], [8.764, 1.637, 17.995], [3.834, 3.152, 22.705], [0.31, 5.431, 19.21], [7.336, 6.937, 24.108], [0.34, 8.408, 22.711], [0.342, 5.685, 22.519], [7.33, 3.158, 22.711], [0.206, 3.452, 20.075], [0.34, 6.942, 24.102], [2.089, 9.526, 23.004], [3.841, 5.681, 22.522], [5.924, 6.609, 17.8], [4.44, 5.214, 18.328], [8.764, 2.771, 16.227], [7.333, 1.692, 24.102], [9.092, 8.088, 24.534], [5.676, 4.481, 20.931], [4.453, 8.003, 18.113], [0.98, 0.459, 15.775], [9.247, 4.979, 17.057], [2.871, 6.861, 16.413], [9.735, 1.817, 13.494], [6.204, 0.63, 12.028], [9.397, 6.927, 14.31], [3.139, 10.286, 15.58], [5.305, 5.048, 13.553], [6.83, 1.611, 20.504], [0.856, 9.185, 10.942], [3.314, 1.402, 20.448], [1.38, 1.74, 20.251], [6.427, 9.939, 17.101], [0.283, 8.524, 19.037], [3.133, 8.113, 14.53], [10.333, 3.12, 18.134], [1.373, 2.648, 16.133]]}, "structure_after_r2SCAN": {"cell_angstrom": [10.5, 10.5, 30.0], "elements": "Si Si O O O Si O Si Si O O Si O O Si O O O O O O Si O O Si Si Si Si O O O Si O O O O Si O Si O O O O O Si O O O Si O O Si O Si O O Si O O O Si O Si O O O O O Si O Si O O O O Hf O Hf O Hf O O Hf O Hf Hf O O Hf O O O Hf O Hf O Hf O O O Hf O Hf O Hf Hf O Hf O O O O O O O O O O O O Hf O O O O Hf Hf O O Hf O O O Hf Hf Hf O Hf O O Hf O O O O Pb Pb O O Sc Pb O Pb O Sc O Pb O O O Pb", "tags": "01101100010001111011011010111101100111011111110010010011101000001100010021211111222212222112121221111122111221211121212122121212122221222111221111111111111111111", "positions_angstrom": [[5.265, 9.789, 6.522], [7.559, 5.747, 9.587], [9.6, 8.088, 12.683], [4.364, 3.748, 6.927], [8.602, 5.162, 10.696], [1.504, 5.531, 12.711], [2.082, 4.79, 7.578], [4.171, 7.804, 8.536], [0.012, 1.104, 7.249], [1.076, 0.956, 11.932], [4.382, 6.175, 8.255], [0.307, 8.926, 6.258], [2.952, 1.602, 7.732], [7.686, 10.061, 13.807], [9.878, 8.863, 11.353], [6.878, 2.282, 13.83], [6.664, 2.984, 11.188], [5.263, 8.869, 7.9], [9.722, 2.675, 10.969], [6.863, 8.796, 11.454], [6.665, 4.502, 9.048], [5.634, 7.779, 11.115], [1.798, 2.921, 9.475], [0.81, 10.486, 6.361], [7.375, 10.07, 12.264], [8.231, 9.89, 6.494], [3.277, 7.956, 12.909], [6.109, 5.315, 14.833], [2.23, 6.919, 12.218], [9.804, 7.781, 15.824], [0.596, 0.721, 8.747], [6.087, 2.135, 12.458], [7.273, 7.954, 17.888], [3.448, 6.298, 5.886], [4.139, 8.991, 5.596], [5.818, 4.146, 15.936], [1.993, 10.235, 11.365], [9.059, 10.464, 11.553], [2.056, 1.378, 9.065], [2.987, 9.51, 12.392], [9.204, 8.199, 10.077], [7.677, 5.679, 14.562], [6.472, 6.611, 10.414], [4.532, 2.55, 12.689], [9.95, 4.274, 10.609], [2.751, 4.483, 12.906], [1.498, 8.148, 5.466], [10.365, 4.466, 9.054], [10.036, 1.431, 11.951], [6.758, 9.815, 5.836], [2.825, 8.132, 7.677], [5.741, 3.54, 9.97], [8.307, 6.558, 8.347], [2.994, 7.885, 6.07], [4.377, 8.114, 10.101], [2.796, 0.412, 10.128], [4.269, 4.154, 12.463], [8.932, 0.849, 6.886], [0.589, 4.92, 11.521], [9.318, 9.075, 5.568], [3.603, 5.219, 7.147], [0.397, 2.699, 7.139], [4.455, 2.186, 7.534], [5.073, 0.924, 6.697], [4.545, 4.321, 10.823], [0.576, 5.739, 13.998], [5.297, 2.321, 8.933], [10.45, 8.149, 7.676], [1.056, 3.74, 8.247], [4.816, 7.578, 12.491], [9.045, 8.014, 8.505], [8.076, 9.159, 7.928], [2.018, 5.444, 24.321], [5.473, 6.61, 15.664], [9.014, 5.443, 24.318], [0.129, 9.239, 16.866], [9.026, 9.402, 20.809], [3.798, 8.555, 19.77], [3.8, -0.109, 19.055], [7.39, 5.31, 20.259], [9.007, 2.634, 24.377], [2.013, 0.193, 24.327], [0.265, 1.485, 23.955], [0.269, 0.231, 22.372], [0.418, 6.84, 20.143], [9.02, 9.322, 22.858], [9.019, 0.194, 24.329], [0.264, 2.958, 22.569], [3.766, 6.733, 23.954], [6.01, 6.782, 19.844], [10.327, 0.254, 18.179], [5.515, 7.883, 24.381], [4.938, 3.111, 17.472], [5.511, 0.193, 24.314], [8.33, 1.332, 14.763], [7.274, 0.226, 22.371], [2.017, 4.071, 22.85], [7.385, 5.056, 18.243], [2.616, 6.731, 20.0], [3.472, 2.216, 16.547], [7.405, 8.465, 19.897], [5.565, 9.155, 20.711], [9.011, 4.068, 22.852], [7.252, 5.48, 22.371], [0.176, -0.17, 20.095], [3.74, 4.862, 20.112], [3.964, 2.862, 19.345], [5.509, 4.073, 22.854], [2.018, 2.635, 24.378], [8.725, 6.865, 20.308], [2.016, 7.885, 24.379], [6.62, 2.074, 17.927], [1.993, 4.062, 20.75], [8.948, 4.089, 20.771], [7.27, 8.204, 22.569], [2.027, 8.728, 16.878], [5.511, 5.441, 24.332], [7.438, 10.305, 18.915], [3.754, 0.224, 22.366], [8.464, 0.066, 16.385], [5.516, 9.315, 22.85], [5.508, 2.633, 24.378], [1.974, 9.369, 20.716], [3.767, 8.2, 22.561], [9.144, 1.633, 19.99], [3.761, 1.484, 23.947], [8.702, 1.497, 17.906], [3.763, 2.948, 22.553], [0.241, 5.271, 19.087], [7.265, 6.733, 23.955], [0.269, 8.204, 22.559], [0.27, 5.481, 22.366], [7.258, 2.953, 22.559], [0.157, 3.277, 19.971], [0.269, 6.737, 23.949], [2.017, 9.321, 22.852], [3.77, 5.477, 22.37], [5.897, 6.461, 17.668], [4.42, 5.051, 18.178], [8.71, 2.663, 16.161], [7.261, 1.487, 23.95], [9.021, 7.883, 24.381], [5.612, 4.292, 20.773], [4.386, 7.829, 17.966], [0.901, 0.32, 15.669], [9.276, 4.866, 16.971], [2.827, 6.736, 16.339], [9.716, 1.776, 13.457], [6.246, 0.634, 11.873], [9.362, 6.819, 14.225], [3.096, 10.195, 15.555], [5.307, 4.97, 13.417], [6.74, 1.435, 20.374], [0.887, 9.159, 10.901], [3.263, 1.258, 20.307], [1.319, 1.552, 20.121], [6.335, 9.826, 17.02], [0.195, 8.346, 18.89], [3.113, 8.009, 14.488], [10.3, 2.945, 18.037], [1.29, 2.51, 15.999]]}, "run_times": ["melt and quench of 2 cells with the learned potential PET-MAD, 64 runs (161 atoms): 2,574 to 8,389 s each on 4 vCPUs (AMD EPYC, Intel Xeon).", "r²SCAN relaxation, 128 runs (161 atoms): 114 to 1,259 s each on 16 vCPUs (AMD EPYC, Intel Xeon).", "HSE06 single point, 4 runs (161 atoms): 429 to 962 s each on 16 vCPUs (AMD EPYC, Intel Xeon)."]}